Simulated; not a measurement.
{"formula": "Sc3Ni4Ga2", "space_group": "C2/m", "property": "orbital make-up of the electronic states", "method": {"name": "r²SCAN, with Löwdin's projections of the states", "program": "our DFT code", "known_error": "In our tests on 61 crystals, our DFT code and VASP agreed within 0.05 eV on a centre and 1 point on a share nine times in ten, but another choice of orbitals often changes a share by 10 to 60% of itself, and typically moves a centre by 0.1 eV, or by 0.3 for an early metal's d and 0.7 for a metal's p."}, "notes": ["Our DFT code projects the states on free atoms' orbitals, made orthogonal by Löwdin's method, and our own script averages over energy, so counts and shares are approximate.", "A shell's centre is the mean energy of the middle 80% of its filled states, over all its element's atoms, and its marks are the means around their 10% and 90% points. Its count includes its share of the bonds, so a formally empty shell has one too.", "Energies are from the Fermi level, and states are counted down to −12 eV, or −17 for Sc 3d, Ga 4s and Ga 4p. A shell may have gaps between its marks, so its centre is a mean and needn't be a level. Weight in a distant band can pull a mark far out, and the centre too.", "Densities of states are of both spins, and are converged to about 5%, except beside narrow peaks and in dips. Those at the Fermi level are averaged over about 0.1 eV, so beside a steep edge they take in its tail.", "The rest of the states lies in shells that aren't named, such as most elements' outer s, or in no orbital, as between the atoms. Most metals' empty p shells aren't projected on, so their neighbours' counts and shares take in part of that weight.", "The d shell of Sc is wide enough to take in part of the neighbours' states, so its weight in the filled states and at the Fermi level can be too high."], "structure": {"cell": {"a": 8.794, "b": 4.041, "c": 7.824, "beta": 95.2}, "sites": [["Sc", "2a", 0, 0, 0], ["Sc", "4i", 0.3706, 0, 0.6112], ["Ni", "4i", 0.0795, 0, 0.6328], ["Ni", "4i", 0.2769, 0, 0.9115], ["Ga", "4i", 0.3236, 0, 0.2188]], "relaxed_in": "r²SCAN", "starting_structure": "a calculated one from the Alexandria database"}, "values": {"filled_shells": {"Sc 3d": {"electrons_per_atom": 1.8, "centre_eV": -2.17, "lower_mark_eV": -4.9, "upper_mark_eV": -0.4}, "Ni 3d": {"electrons_per_atom": 8.9, "centre_eV": -2.12, "lower_mark_eV": -3.3, "upper_mark_eV": -1.1}, "Ga 4s": {"electrons_per_atom": 1.3, "centre_eV": -7.26, "lower_mark_eV": -8.7, "upper_mark_eV": -3.2}, "Ga 4p": {"electrons_per_atom": 2.8, "centre_eV": -3.11, "lower_mark_eV": -5.2, "upper_mark_eV": -0.6}}, "states_at_the_fermi_level_per_eV_per_atom": 0.59, "mean_states_per_eV_per_atom_in_ranges_from_the_fermi_level": {"−1.5 to 0 eV": 0.88, "−0.3 to 0 eV": 0.59, "0 to 0.3 eV": 0.62, "0 to 1.5 eV": 0.73}, "shares_at_the_fermi_level_percent": {"Sc 3d": 35, "Ni 3d": 33, "Ga 4p": 16, "Ga 4s": 1, "the rest": 15}, "states_at_the_fermi_level_per_eV_per_atom_of_its_element": {"Sc 3d": 0.62, "Ni 3d": 0.43, "Ga 4s": 0.027, "Ga 4p": 0.43}}, "ground_state": {"method": "r²SCAN", "program": "our DFT code", "energy_above_hull_meV_per_atom": 73, "magnetic_order": "none"}, "notes_on_the_results": {"notes": ["Within 1.5 eV of the Fermi level the density of states, per eV and atom and averaged over about 0.1 eV, is highest (1.79) at −1.35 eV. Within 1.5 eV of the Fermi level it is lowest (0.57) at −0.30 eV."]}, "run_times": {"this_property": ["Our DFT code, r²SCAN single point with density of states (9 atoms, 500 k-points, 2,916-point k-mesh for the density of states): 30 s on 16 vCPUs (AMD EPYC)."]}}